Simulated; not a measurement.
{"formula": "FrNp2O6", "space_group": "P-1", "property": "relaxed structure and formation energy", "method": {"name": "r²SCAN", "program": "dft", "known_error": "On compounds of Pa to Cm in our tests, with or without rVV10, it missed over 50 measured formation enthalpies by 0.07 to 0.08 eV per atom and 147 volumes by 2.2% on average."}, "notes": ["DFT took every step of the relaxation. No distortion of lower symmetry was looked for, except any that an order of spins or orbitals brings, so the crystal may be unstable against one.", "The values with spin–orbit coupling rest on a further run, with no atom moved and the spins started along c. All the others leave it out. With Pa to Cm we haven't tested the coupling's effect on the formation energy against measurement, and it can differ much between functionals and between programs.", "The hull is built from a list of measured and predicted phases of these elements, in the same method. Most of those were relaxed by a learned potential and then loosely by DFT, which in a few left the potential's cell as it was.", "A label such as Np1 counts that element's sites, in the structure's order.", "The formation energy is relative to bcc Fr (a calculated form, as the solid has never been made), α-Np and O₂ molecules.", "Nearly all the compounds of Fr from which the hull is built are copies of like elements' compounds, so a missing competing phase is likelier than usual.", "A partly filled 5f shell has several states in r²SCAN, and a calculation can end in one that is up to 0.1 eV per atom above the lowest, with another gap and another ranking of the magnetic orders. An order of the 5f electrons can distort a crystal far more here than it really does: in our tests it strained a cubic one by 3.5%.", "The moments on neptunium are the spins alone, without the orbital moment, which opposes the spin and is usually as large or larger. The real moments on neptunium, and their order, may be quite different, or they may vanish.", "Francium and neptunium have no stable isotopes, so this crystal is radioactive.", "With spin–orbit coupling a gap in r²SCAN is usually too narrow, so it needn't be nearer the real one than the gap without.", "r²SCAN can choose the wrong magnetic order, or give one to a crystal that really has none."], "caution": "Some of these results are doubtful; see the notes after them.", "structure": {"cell": {"a": 7.9, "b": 7.912, "c": 7.914, "alpha": 90.11, "beta": 119.66, "gamma": 119.72}, "sites": [["Fr", "2i", 0.2496, 0.6248, 0.3842], ["Np", "1a", 0, 0, 0], ["Np", "1b", 0, 0, 0.5], ["Np", "1d", 0.5, 0, 0], ["Np", "1e", 0.5, 0.5, 0], ["O", "2i", 0.1303, 0.052, 0.3308], ["O", "2i", 0.2086, 0.9133, 0.6689], ["O", "2i", 0.2223, 0.2894, 0.0631], ["O", "2i", 0.2817, 0.9366, 0.0745], ["O", "2i", 0.2864, 0.3281, 0.7075], ["O", "2i", 0.3663, 0.6619, 0.9273]], "relaxed_in": "r²SCAN", "before_relaxation": {"source": "a guess, made by putting other elements into another crystal's structure, with its cell estimated from like compounds, by learned potentials and a fit to DFT's volumes", "space_group": "Fd-3m", "origin_choice": 2, "cell": {"a": 11.19}, "sites": [["Fr", "8a", 0.125, 0.125, 0.125], ["Np", "16d", 0.5, 0.5, 0.5], ["O", "48f", 0.436, 0.125, 0.125]]}}, "values": {"formation_energy_eV_per_atom": -3.029, "energy_above_hull_meV_per_atom": 0, "band_gap_eV": 1.05, "gap_is_direct": false, "least_direct_gap_eV": 1.11, "density_g_per_cm3": 7.47, "volume_Å3_per_atom": 19.59, "magnetic_order": "ferrimagnetic", "kind_of_order_is_decided_in_this_method": true, "net_moment_μB_per_formula_unit": 0.0, "formation_energy_with_spin_orbit_eV_per_atom": -3.071, "band_gap_with_spin_orbit_eV": 0.7, "dimensions_of_bonding": 3, "is_polar": false, "nearest_neighbours_Å": {"Np–O": 1.93, "Fr–O": 3.44}, "neighbours": {"Fr": "18 O at 3.44 to 4.26 Å", "Np1 and Np3": "6 O (2 at 1.93 and 4 at 2.23 to 2.32 Å, the nearest two 180° apart) [NpO₆ octahedron, uneven bonds, angles 86 to 94°]", "Np2 and Np4": "6 O (4 at 1.96 to 1.99 and 2 at 2.24 to 2.30 Å) [NpO₆ octahedron, uneven bonds]", "O1 and O2": "2 Np (1 at 1.98 to 1.99 and 1 at 2.23 to 2.26 Å) (139° apart) and 2 Fr at 3.44 to 3.91 Å", "O3": "2 Np at 1.93 and 2.30 Å (139° apart) and 3 Fr (1 at 3.52, 1 at 4.01 and 1 at 4.04 Å)", "O4, O5 and O6": "2 Np (1 at 1.93 to 1.98 and 1 at 2.24 to 2.32 Å) (137 to 142° apart) and 2 Fr (1 at 3.47 to 3.49 and 1 at 3.90 to 3.95 Å)"}, "shortest_distances_of_other_pairs_Å": {"Np–Np": 3.95}, "lowest_mixture_of_other_formulas": [{"formula": "Fr2Np2O7", "space_group": "C2/m", "share_of_atoms": 0.611, "formation_energy_eV_per_atom": -2.809, "structure_is_by_analogy": true}, {"formula": "Np2O5", "space_group": "C2/c", "share_of_atoms": 0.389, "formation_energy_eV_per_atom": -3.315, "structure_is_from": "the Materials Project"}], "energy_above_that_mixture_meV_per_atom": -23}, "notes_on_the_results": {"notes": ["The crystal's relaxation began in space group Fd-3m with 18 atoms in the primitive cell, and didn't keep that symmetry.", "Through its 6 O, each Np shares corners with 6 Np (Np–O–Np 137 to 142°). That count leaves out Fr.", "No other structure of this formula was found to lie lower.", "Against the structure on which the magnetic orders were first compared, the lowest one's relaxation strains the crystal by up to 1.4% and shifts atoms by up to 0.26 Å.", "The starting structure's symmetry leaves electrons in a partly filled degenerate level, so strains that split it were tried too, and led to this state.", "Spin–orbit coupling, which the search of orders leaves out, splits an f shell's levels by itself, so the real crystal may gain nothing by distorting.", "The band gap runs from the top of the valence bands at the zone-boundary point k = (0, 0, 0.5) in the spin of the positive moments to the bottom of the conduction bands at Γ in the other. The least direct gap within one spin lies at the zone-boundary point k = (0.5, −0.5, 0). r²SCAN puts the filled 5f levels of neptunium too high and the empty ones too low, so the real gap may be much wider than r²SCAN's, as it was by 1.5 to 2 eV in our tests of three dioxides. Here k is in the reciprocal axes of the conventional cell."]}, "run_times": {"relaxation_and_ground_state": ["r²SCAN single point, 10 runs (18 atoms): from 14 s (5×5×5 k-mesh, light settings) to 98 s (3×3×3 k-mesh, spin-polarised) on 4 vCPUs (Intel Xeon), summing to 9.3 min.", "r²SCAN single point, 34 runs (spin-polarised): from 26 s to 8.4 min (both of those: 18 atoms, 72 k-points, light settings) on 16 vCPUs, summing to 77 min.", "r²SCAN relaxation, 12 runs (18 atoms, spin-polarised): from 51 s (4×4×4 k-mesh, 5 steps) to 56 min (60 k-points, 17 steps) on 16 vCPUs, summing to 2.1 h.", "r²SCAN relaxation, with its SCF unconverged (18 atoms, 60 k-points, spin-polarised, 8 steps): 6.7 min on 16 vCPUs (AMD EPYC).", "r²SCAN single point with band energies, 4 runs (18 atoms, spin-polarised): from 81 s (3×3×3 k-mesh, bands at 17 k-points) to 4.3 min (5×5×5 k-mesh, bands at 156 k-points) on 16 vCPUs (Intel Xeon), summing to 13 min.", "r²SCAN+SOC single point with band energies, 2 runs (18 atoms, 3×3×3 k-mesh): 11 min (bands at 17 k-points) and 64 min (with a search for the band edges over many further k-points) on 16 vCPUs (Intel Xeon).", "Together these used 80 vCPU-hours."]}}